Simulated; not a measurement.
{"formula": "CaScTe2", "space_group": "R-3m", "property": "plasma frequency and Fermi velocity", "method": {"name": "r²SCAN+rVV10", "program": "The DFT code and BoltzTraP2 26.3.1", "known_error": "In our tests on 28 metals, its plasma frequencies missed the measured ones by 13% in the median and were mostly too high, most of all in the magnets Fe and FeSn, at 1.7 and 2.6 times the measured."}, "notes": ["BoltzTraP2 interpolated the bands from 213 irreducible k-points. The sums over the Fermi surface are at 300 K, without spin–orbit coupling. The plasma frequency is Drude's, unscreened. All electrons are taken to have one mean free path λ, which isn't calculated. Correlations that make electrons heavier are left out."], "values": {"plasma_frequency_eV": 3.52, "rms_fermi_velocity_1e5_m_per_s": 4.85, "resistivity_times_mean_free_path_1e-16_ohm_m2": 20.1, "lowest_plasma_frequency_eV": 2.82, "highest_plasma_frequency_eV": 3.82, "resistivity_times_mean_free_path_along_best_axis_1e-16_ohm_m2": 17.1, "resistivity_times_mean_free_path_along_worst_axis_1e-16_ohm_m2": 30.6}, "structure": {"cell": {"a": 4.263, "c": 21.383}, "sites": [["Ca", "3a", 0, 0, 0], ["Sc", "3b", 0, 0, 0.5], ["Te", "6c", 0, 0, 0.2442]], "relaxed_in": "r²SCAN+rVV10", "starting_structure": "a calculated one from the Alexandria database"}, "ground_state": {"method": "r²SCAN+rVV10", "program": "dft", "energy_above_hull_meV_per_atom": 64, "magnetic_order": "none"}, "notes_on_the_results": {"notes": ["The plasma frequency is 3.82 eV in the ab plane and 2.82 along c, with a root mean square of 3.52. On their own k-mesh, these sums have 0.56 states per eV and atom at the Fermi level.", "The resistivity times λ is 17.1 × 10⁻¹⁶ Ω m² in the ab plane and 30.6 along c, with a harmonic mean of 20.1."]}, "run_times": {"this_property": ["r²SCAN+rVV10 single point with band energies, 2 runs (4 atoms, 500 k-points): 11 s (bands at 213 k-points) and 12 s (bands at 98 k-points) on 4 vCPUs (AMD EPYC).", "r²SCAN+rVV10 single point with band energies (4 atoms, 500 k-points, bands at 320 k-points): 8 s on 16 vCPUs (AMD EPYC).", "BoltzTraP2, band interpolation and Boltzmann transport, 2 runs (4 atoms, 3 bands): 3 s (98 irreducible k-points) and 3 s (213 irreducible k-points) on 4 vCPUs (AMD EPYC).", "Together these used 4.1 vCPU-minutes."]}}